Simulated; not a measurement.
{"material": "amorphous Sc₀.₇La₀.₃O₁.₅ on GaN", "family": "amorphous insulators on GaN and silicon carbide", "design": {"channel": "GaN", "host": "Sc", "guest": "La", "share": 0.3, "nitrogen": 0}, "what": "one periodic stack of amorphous Sc₀.₇La₀.₃O₁.₅ and GaN(0001), with two interfaces", "formula": "Ga120La12Sc28H18N120O69", "method": "Quenched from the melt with the learned potential PET-MAD, and partly relaxed in r²SCAN with the channel's inner planes held. The barriers use this stack's line-up, HSE06 edges for the channel, and dielectric-dependent PBE0 edges for the vibrating glass. The channel is two mirrored halves, whose backs are capped with hydrogen and face each other across a gap.", "check_against_measurements": {"summary": "Barriers for holes were compared with 18 photoemission values from three groups, mostly of simple oxides on GaN. A change of insulator within one group's values was 0.63 eV off, against 1.03 eV for predicting no change, but among the metal oxides alone it was hardly better than predicting no change. Barriers for electrons failed the same check (1.6 eV off, no better than no change), and oxynitrides, the interface's own dipole and the other properties are unchecked.", "properties": {"barrier for holes": {"bar": "missed, with an error in a change of 0.63 eV, where 0.5 was allowed and predicting no change gives 1.03", "least_change_taken_as_resolved": "0.65 eV"}}, "failed": {"barrier for electrons": "an error in a change of 1.63 eV, against a bar of 0.50 and 1.60 for predicting no change"}}, "known_limit": "Against 12 measured cases on GaN and SiC, ten of this method's conduction edges were within about 0.8 eV, as often high as low. MgO's was about 3 eV too low, and that of an oxide of Al and Ti 1.5 eV too high. So a change in the barrier for electrons between insulators was no better than predicting none.", "caveats": ["By our own rule, a cell is partly crystallised if its cations' strongest Bragg peak is over half a perfect crystal's. Glassy ones have 0.15 to 0.4 of it, and some lie between.", "The hybrid's gaps of these glasses can miss those of real films by about 2 eV either way. Silica's is 9.9 eV against a measured 8.9 (Afanas'ev and Stesmans, 2000), and MgO's barriers on GaN are 2.3 eV for holes and 0.1 for electrons, against a measured 1.2 and 2.8 (Supardan and colleagues, 2019)."], "quench_ps": 13.8, "partly_crystallised": false, "strongest_bragg_peak_of_the_cations": 0.364, "barriers_ev": {"electrons": 1.557, "holes": 1.027}, "r2scan_gap_at_one_k_point_ev": 2.223, "largest_force_left_ev_angstrom": 0.097, "structure_from_learned_potential": {"lattice_angstrom": [[9.567, 5.524, 0.0], [-9.567, 5.524, 0.0], [0.0, 0.0, 44.594]], "sites_fractional": [["Ga", 0.9996, 0.4966, 0.6301], ["Ga", 0.167, 0.8315, 0.6292], ["Ga", 0.9987, 0.9966, 0.6278], ["Ga", 0.1664, 0.3309, 0.6309], ["Ga", 0.3341, 0.6642, 0.6289], ["Ga", 0.33, 0.1607, 0.6291], ["Ga", 0.4999, 0.497, 0.6282], ["Ga", 0.6637, 0.8277, 0.6283], ["Ga", 0.4993, 0.9977, 0.63], ["Ga", 0.6659, 0.3312, 0.6292], ["Ga", 0.8325, 0.6641, 0.631], ["Ga", 0.8321, 0.1653, 0.6276], ["N", 0.1669, 0.6646, 0.6152], ["N", 0.3333, 0.9966, 0.6148], ["N", 0.1661, 0.165, 0.6151], ["N", 0.3332, 0.4973, 0.6149], ["N", 0.4994, 0.8321, 0.6149], ["N", 0.4975, 0.3292, 0.6149], ["N", 0.6664, 0.6632, 0.6147], ["N", 0.8299, 0.9965, 0.6145], ["N", 0.6644, 0.1639, 0.6146], ["N", 0.8331, 0.4982, 0.6157], ["N", 0.9995, 0.8289, 0.615], ["N", 0.0003, 0.3306, 0.615], ["Ga", 0.1666, 0.6663, 0.5713], ["Ga", 0.3333, 0.9993, 0.571], ["Ga", 0.167, 0.1672, 0.5712], ["Ga", 0.3332, 0.4996, 0.5711], ["Ga", 0.4998, 0.8335, 0.5711], ["Ga", 0.4997, 0.3326, 0.571], ["Ga", 0.667, 0.6662, 0.5709], ["Ga", 0.8327, 0.9995, 0.5707], ["Ga", 0.6661, 0.1663, 0.5709], ["Ga", 0.8337, 0.5003, 0.5716], ["Ga", 0.9998, 0.8323, 0.5712], ["Ga", 0.0007, 0.3334, 0.5712], ["N", 0.0, 0.5, 0.5566], ["N", 0.1667, 0.8333, 0.5566], ["N", 0.0, 0.0, 0.5566], ["N", 0.1667, 0.3333, 0.5566], ["N", 0.3333, 0.6667, 0.5566], ["N", 0.3333, 0.1667, 0.5566], ["N", 0.5, 0.5, 0.5566], ["N", 0.6667, 0.8333, 0.5566], ["N", 0.5, 0.0, 0.5566], ["N", 0.6667, 0.3333, 0.5566], ["N", 0.8333, 0.6667, 0.5566], ["N", 0.8333, 0.1667, 0.5566], ["Ga", 0.0, 0.5, 0.5127], ["Ga", 0.1667, 0.8333, 0.5127], ["Ga", 0.0, 0.0, 0.5127], ["Ga", 0.1667, 0.3333, 0.5127], ["Ga", 0.3333, 0.6667, 0.5127], ["Ga", 0.3333, 0.1667, 0.5127], ["Ga", 0.5, 0.5, 0.5127], ["Ga", 0.6667, 0.8333, 0.5127], ["Ga", 0.5, 0.0, 0.5127], ["Ga", 0.6667, 0.3333, 0.5127], ["Ga", 0.8333, 0.6667, 0.5127], ["Ga", 0.8333, 0.1667, 0.5127], ["N", 0.1667, 0.6667, 0.4983], ["N", 0.3333, 1.0, 0.4983], ["N", 0.1667, 0.1667, 0.4983], ["N", 0.3333, 0.5, 0.4983], ["N", 0.5, 0.8333, 0.4983], ["N", 0.5, 0.3333, 0.4983], ["N", 0.6667, 0.6667, 0.4983], ["N", 0.8333, 1.0, 0.4983], ["N", 0.6667, 0.1667, 0.4983], ["N", 0.8333, 0.5, 0.4983], ["N", 0.0, 0.8333, 0.4983], ["N", 1.0, 0.3333, 0.4983], ["Ga", 0.1667, 0.6667, 0.4545], ["Ga", 0.3333, 1.0, 0.4545], ["Ga", 0.1667, 0.1667, 0.4545], ["Ga", 0.3333, 0.5, 0.4545], ["Ga", 0.5, 0.8333, 0.4545], ["Ga", 0.5, 0.3333, 0.4545], ["Ga", 0.6667, 0.6667, 0.4545], ["Ga", 0.8333, 1.0, 0.4545], ["Ga", 0.6667, 0.1667, 0.4545], ["Ga", 0.8333, 0.5, 0.4545], ["Ga", 0.0, 0.8333, 0.4545], ["Ga", 1.0, 0.3333, 0.4545], ["N", 0.0, 0.5, 0.4401], ["N", 0.1667, 0.8333, 0.4401], ["N", 0.0, 0.0, 0.4401], ["N", 0.1667, 0.3333, 0.4401], ["N", 0.3333, 0.6667, 0.4401], ["N", 0.3333, 0.1667, 0.4401], ["N", 0.5, 0.5, 0.4401], ["N", 0.6667, 0.8333, 0.4401], ["N", 0.5, 0.0, 0.4401], ["N", 0.6667, 0.3333, 0.4401], ["N", 0.8333, 0.6667, 0.4401], ["N", 0.8333, 0.1667, 0.4401], ["Ga", 0.0, 0.5, 0.3962], ["Ga", 0.1667, 0.8333, 0.3962], ["Ga", 0.0, 0.0, 0.3962], ["Ga", 0.1667, 0.3333, 0.3962], ["Ga", 0.3333, 0.6667, 0.3962], ["Ga", 0.3333, 0.1667, 0.3962], ["Ga", 0.5, 0.5, 0.3962], ["Ga", 0.6667, 0.8333, 0.3962], ["Ga", 0.5, 0.0, 0.3962], ["Ga", 0.6667, 0.3333, 0.3962], ["Ga", 0.8333, 0.6667, 0.3962], ["Ga", 0.8333, 0.1667, 0.3962], ["N", 0.1667, 0.6667, 0.3819], ["N", 0.3333, 1.0, 0.3819], ["N", 0.1667, 0.1667, 0.3819], ["N", 0.3333, 0.5, 0.3819], ["N", 0.5, 0.8333, 0.3819], ["N", 0.5, 0.3333, 0.3819], ["N", 0.6667, 0.6667, 0.3819], ["N", 0.8333, 1.0, 0.3819], ["N", 0.6667, 0.1667, 0.3819], ["N", 0.8333, 0.5, 0.3819], ["N", 0.0, 0.8333, 0.3819], ["N", 1.0, 0.3333, 0.3819], ["H", 0.3333, 1.0, 0.359], ["H", 0.1667, 0.1667, 0.359], ["H", 0.3333, 0.5, 0.359], ["H", 0.5, 0.8333, 0.359], ["H", 0.6667, 0.6667, 0.359], ["H", 0.6667, 0.1667, 0.359], ["H", 0.8333, 0.5, 0.359], ["H", 0.0, 0.8333, 0.359], ["H", 1.0, 0.3333, 0.359], ["Ga", 0.0076, 0.5083, 0.9963], ["Ga", 0.1717, 0.841, 0.9989], ["Ga", 0.0028, 0.9984, 0.0029], ["Ga", 0.1587, 0.318, 0.001], ["Ga", 0.3345, 0.6692, 0.9963], ["Ga", 0.3381, 0.1702, 0.0007], ["Ga", 0.4955, 0.4999, 0.9985], ["Ga", 0.6719, 0.8383, 0.0008], ["Ga", 0.5005, 0.9975, 0.9999], ["Ga", 0.6675, 0.3365, 0.9983], ["Ga", 0.8341, 0.6676, 0.0079], ["Ga", 0.835, 0.1763, 0.003], ["N", 0.171, 0.6731, 0.0126], ["N", 0.3374, 0.0024, 0.0144], ["N", 0.1696, 0.1617, 0.0167], ["N", 0.3259, 0.4975, 0.0125], ["N", 0.5003, 0.8299, 0.014], ["N", 0.5042, 0.3385, 0.0142], ["N", 0.6662, 0.6676, 0.0142], ["N", 0.8375, 0.0063, 0.0153], ["N", 0.6634, 0.1691, 0.0147], ["N", 0.8376, 0.5008, 0.013], ["N", 0.0028, 0.8311, 0.016], ["N", 0.0038, 0.3428, 0.0146], ["Ga", 0.1678, 0.6674, 0.0569], ["Ga", 0.334, 0.0004, 0.0581], ["Ga", 0.1678, 0.1668, 0.0594], ["Ga", 0.332, 0.5003, 0.0571], ["Ga", 0.499, 0.8323, 0.0579], ["Ga", 0.5008, 0.3342, 0.0578], ["Ga", 0.6646, 0.6664, 0.0589], ["Ga", 0.8338, 0.0009, 0.0588], ["Ga", 0.6653, 0.1667, 0.0583], ["Ga", 0.8343, 0.4975, 0.0583], ["Ga", 0.0025, 0.8344, 0.0597], ["Ga", 0.0014, 0.3356, 0.0582], ["N", 0.0, 0.5, 0.0726], ["N", 0.1667, 0.8333, 0.0726], ["N", 0.0, 0.0, 0.0726], ["N", 0.1667, 0.3333, 0.0726], ["N", 0.3333, 0.6667, 0.0726], ["N", 0.3333, 0.1667, 0.0726], ["N", 0.5, 0.5, 0.0726], ["N", 0.6667, 0.8333, 0.0726], ["N", 0.5, 0.0, 0.0726], ["N", 0.6667, 0.3333, 0.0726], ["N", 0.8333, 0.6667, 0.0726], ["N", 0.8333, 0.1667, 0.0726], ["Ga", 0.0, 0.5, 0.1165], ["Ga", 0.1667, 0.8333, 0.1165], ["Ga", 0.0, 0.0, 0.1165], ["Ga", 0.1667, 0.3333, 0.1165], ["Ga", 0.3333, 0.6667, 0.1165], ["Ga", 0.3333, 0.1667, 0.1165], ["Ga", 0.5, 0.5, 0.1165], ["Ga", 0.6667, 0.8333, 0.1165], ["Ga", 0.5, 0.0, 0.1165], ["Ga", 0.6667, 0.3333, 0.1165], ["Ga", 0.8333, 0.6667, 0.1165], ["Ga", 0.8333, 0.1667, 0.1165], ["N", 0.1667, 0.6667, 0.1308], ["N", 0.3333, 1.0, 0.1308], ["N", 0.1667, 0.1667, 0.1308], ["N", 0.3333, 0.5, 0.1308], ["N", 0.5, 0.8333, 0.1308], ["N", 0.5, 0.3333, 0.1308], ["N", 0.6667, 0.6667, 0.1308], ["N", 0.8333, 1.0, 0.1308], ["N", 0.6667, 0.1667, 0.1308], ["N", 0.8333, 0.5, 0.1308], ["N", 0.0, 0.8333, 0.1308], ["N", 1.0, 0.3333, 0.1308], ["Ga", 0.1667, 0.6667, 0.1747], ["Ga", 0.3333, 1.0, 0.1747], ["Ga", 0.1667, 0.1667, 0.1747], ["Ga", 0.3333, 0.5, 0.1747], ["Ga", 0.5, 0.8333, 0.1747], ["Ga", 0.5, 0.3333, 0.1747], ["Ga", 0.6667, 0.6667, 0.1747], ["Ga", 0.8333, 1.0, 0.1747], ["Ga", 0.6667, 0.1667, 0.1747], ["Ga", 0.8333, 0.5, 0.1747], ["Ga", 0.0, 0.8333, 0.1747], ["Ga", 1.0, 0.3333, 0.1747], ["N", 0.0, 0.5, 0.1891], ["N", 0.1667, 0.8333, 0.1891], ["N", 0.0, 0.0, 0.1891], ["N", 0.1667, 0.3333, 0.1891], ["N", 0.3333, 0.6667, 0.1891], ["N", 0.3333, 0.1667, 0.1891], ["N", 0.5, 0.5, 0.1891], ["N", 0.6667, 0.8333, 0.1891], ["N", 0.5, 0.0, 0.1891], ["N", 0.6667, 0.3333, 0.1891], ["N", 0.8333, 0.6667, 0.1891], ["N", 0.8333, 0.1667, 0.1891], ["Ga", 0.0, 0.5, 0.233], ["Ga", 0.1667, 0.8333, 0.233], ["Ga", 0.0, 0.0, 0.233], ["Ga", 0.1667, 0.3333, 0.233], ["Ga", 0.3333, 0.6667, 0.233], ["Ga", 0.3333, 0.1667, 0.233], ["Ga", 0.5, 0.5, 0.233], ["Ga", 0.6667, 0.8333, 0.233], ["Ga", 0.5, 0.0, 0.233], ["Ga", 0.6667, 0.3333, 0.233], ["Ga", 0.8333, 0.6667, 0.233], ["Ga", 0.8333, 0.1667, 0.233], ["N", 0.1667, 0.6667, 0.2473], ["N", 0.3333, 1.0, 0.2473], ["N", 0.1667, 0.1667, 0.2473], ["N", 0.3333, 0.5, 0.2473], ["N", 0.5, 0.8333, 0.2473], ["N", 0.5, 0.3333, 0.2473], ["N", 0.6667, 0.6667, 0.2473], ["N", 0.8333, 1.0, 0.2473], ["N", 0.6667, 0.1667, 0.2473], ["N", 0.8333, 0.5, 0.2473], ["N", 0.0, 0.8333, 0.2473], ["N", 1.0, 0.3333, 0.2473], ["H", 0.3333, 1.0, 0.2702], ["H", 0.1667, 0.1667, 0.2702], ["H", 0.3333, 0.5, 0.2702], ["H", 0.5, 0.8333, 0.2702], ["H", 0.6667, 0.6667, 0.2702], ["H", 0.6667, 0.1667, 0.2702], ["H", 0.8333, 0.5, 0.2702], ["H", 0.0, 0.8333, 0.2702], ["H", 1.0, 0.3333, 0.2702], ["O", 0.7148, 0.1017, 0.7797], ["O", 0.7328, 0.8513, 0.7887], ["La", 0.9185, 0.2917, 0.8004], ["Sc", 0.1683, 0.6612, 0.6928], ["O", 0.3104, 0.4085, 0.7774], ["La", 0.2268, 0.2261, 0.8591], ["O", 0.1062, 0.2445, 0.9623], ["Sc", 0.4828, 0.414, 0.7602], ["O", 0.032, 0.5425, 0.7796], ["O", 0.5747, 0.7166, 0.9024], ["O", 0.6745, 0.5264, 0.7353], ["Sc", 0.6619, 0.651, 0.6975], ["O", 0.3631, 0.3433, 0.7221], ["O", 0.9794, 0.986, 0.6683], ["O", 0.0291, 0.656, 0.7244], ["O", 0.436, 0.9757, 0.8435], ["O", 0.1771, 0.8356, 0.6715], ["O", 0.5042, 0.4902, 0.6709], ["O", 0.6015, 0.2174, 0.9024], ["Sc", 0.4307, 0.076, 0.8822], ["O", 0.9987, 0.7008, 0.9069], ["O", 0.4811, 0.5011, 0.9586], ["O", 0.4358, 0.2133, 0.8477], ["O", 0.018, 0.4996, 0.6708], ["O", 0.3353, 0.6869, 0.9535], ["La", 0.0003, 0.844, 0.7041], ["O", 0.6897, 0.5173, 0.8878], ["La", 0.2124, 0.8009, 0.7641], ["Sc", 0.3536, 0.0725, 0.8138], ["Sc", 0.5009, 0.8226, 0.6999], ["O", 0.866, 0.7258, 0.8376], ["O", 0.4502, 0.245, 0.7831], ["O", 0.3344, 0.8712, 0.899], ["La", 0.4867, 0.3581, 0.9253], ["O", 0.6503, 0.3148, 0.6704], ["O", 0.5049, 0.1676, 0.7206], ["O", 0.4324, 0.4623, 0.8465], ["Sc", 0.8238, 0.9921, 0.689], ["Sc", 0.3383, 0.9962, 0.6989], ["O", 0.9605, 0.0807, 0.7875], ["O", 0.5019, 0.6563, 0.7188], ["Sc", 0.6003, 0.1934, 0.7635], ["Sc", 0.3407, 0.494, 0.6961], ["O", 0.1729, 0.7763, 0.8235], ["La", 0.9999, 0.3229, 0.7061], ["La", 0.1686, 0.4313, 0.9338], ["O", 0.2038, 0.529, 0.7216], ["O", 0.0324, 0.538, 0.9543], ["Sc", 0.4157, 0.5856, 0.8786], ["Sc", 0.917, 0.9256, 0.8175], ["Sc", 0.8054, 0.0039, 0.7551], ["Sc", 0.8794, 0.048, 0.9459], ["Sc", 0.4831, 0.3097, 0.6918], ["Sc", 0.6612, 0.1529, 0.9389], ["Sc", 0.8766, 0.1126, 0.8815], ["Sc", 0.6658, 0.1713, 0.6956], ["La", 0.5467, 0.8971, 0.8062], ["O", 0.6959, 0.8609, 0.96], ["Sc", 0.3899, 0.5536, 0.8117], ["O", 0.7384, 0.3737, 0.7877], ["La", 0.6266, 0.4332, 0.8333], ["O", 0.7884, 0.3116, 0.73], ["O", 0.5014, 0.995, 0.6723], ["O", 0.6779, 0.3419, 0.9566], ["O", 0.9651, 0.0904, 0.7236], ["O", 0.3364, 0.1469, 0.6707], ["O", 0.9854, 0.9596, 0.9626], ["O", 0.8218, 0.6714, 0.6721], ["O", 0.1789, 0.8754, 0.9577], ["O", 0.2826, 0.1161, 0.8992], ["O", 0.6746, 0.9991, 0.7188], ["La", 0.1604, 0.1682, 0.7595], ["O", 0.5142, 0.9873, 0.9586], ["O", 0.0031, 0.2343, 0.8485], ["O", 0.1823, 0.4706, 0.8215], ["O", 0.5802, 0.5572, 0.7937], ["O", 0.3439, 0.6668, 0.6708], ["O", 0.7902, 0.8192, 0.7272], ["O", 0.3649, 0.6962, 0.7821], ["O", 0.3363, 0.8287, 0.7191], ["O", 0.6572, 0.8185, 0.6707], ["O", 0.9104, 0.7011, 0.777], ["Sc", 0.0679, 0.4371, 0.8598], ["O", 0.3332, 0.1773, 0.9597], ["Sc", 0.9753, 0.6414, 0.817], ["Sc", 0.1981, 0.507, 0.7666], ["O", 0.9917, 0.0635, 0.9075], ["O", 0.9171, 0.4721, 0.845], ["O", 0.1987, 0.9796, 0.7339], ["O", 0.0453, 0.3136, 0.7585], ["Sc", 0.1643, 0.0441, 0.9378], ["La", 0.8515, 0.4649, 0.9117], ["La", 0.8157, 0.7617, 0.8868], ["O", 0.1788, 0.3452, 0.6719], ["O", 0.8339, 0.1912, 0.962], ["O", 0.8277, 0.947, 0.8538], ["O", 0.1595, 0.0491, 0.8171], ["O", 0.4368, 0.7165, 0.8437], ["Sc", 0.5411, 0.8312, 0.9334], ["O", 0.8225, 0.1591, 0.6699], ["Sc", 0.7357, 0.6967, 0.766], ["O", 0.9634, 0.3337, 0.8999], ["Sc", 0.1795, 0.7429, 0.9289], ["Sc", 0.2953, 0.7747, 0.8574], ["Sc", 0.863, 0.5073, 0.7506], ["O", 0.2238, 0.5929, 0.8858], ["O", 0.7164, 0.0257, 0.9139], ["O", 0.4302, 0.999, 0.7813], ["O", 0.3074, 0.3946, 0.8999]]}, "structure_after_r2scan": {"lattice_angstrom": [[9.567, 5.524, 0.0], [-9.567, 5.524, 0.0], [0.0, 0.0, 44.594]], "sites_fractional": [["Ga", 0.9983, 0.4971, 0.6298], ["Ga", 0.1652, 0.8324, 0.6292], ["Ga", 0.9973, 0.9973, 0.6281], ["Ga", 0.165, 0.3315, 0.6305], ["Ga", 0.3323, 0.6648, 0.6289], ["Ga", 0.3296, 0.1621, 0.6292], ["Ga", 0.4983, 0.4972, 0.6282], ["Ga", 0.6621, 0.8282, 0.6282], ["Ga", 0.4976, 0.9982, 0.63], ["Ga", 0.6647, 0.332, 0.6293], ["Ga", 0.831, 0.6648, 0.6309], ["Ga", 0.8306, 0.1657, 0.6276], ["N", 0.1656, 0.6656, 0.6151], ["N", 0.332, 0.9974, 0.6148], ["N", 0.1651, 0.1654, 0.6152], ["N", 0.3321, 0.4983, 0.6149], ["N", 0.4979, 0.8327, 0.6148], ["N", 0.4968, 0.3302, 0.6148], ["N", 0.6648, 0.6637, 0.6146], ["N", 0.8287, 0.9971, 0.6144], ["N", 0.6632, 0.1646, 0.6147], ["N", 0.8318, 0.4989, 0.6157], ["N", 0.998, 0.8297, 0.6149], ["N", 0.9988, 0.3309, 0.6148], ["Ga", 0.1665, 0.6667, 0.5713], ["Ga", 0.3333, 0.9996, 0.5712], ["Ga", 0.1668, 0.1671, 0.5713], ["Ga", 0.333, 0.4997, 0.5712], ["Ga", 0.4996, 0.8336, 0.5711], ["Ga", 0.4996, 0.3328, 0.5711], ["Ga", 0.6669, 0.6663, 0.571], ["Ga", 0.8326, 0.9997, 0.5708], ["Ga", 0.6658, 0.1663, 0.5711], ["Ga", 0.8333, 0.5002, 0.5716], ["Ga", 0.9996, 0.8323, 0.5713], ["Ga", 0.0004, 0.3334, 0.5712], ["N", 0.0, 0.5, 0.5566], ["N", 0.1667, 0.8333, 0.5566], ["N", 0.0, 0.0, 0.5566], ["N", 0.1667, 0.3333, 0.5566], ["N", 0.3333, 0.6667, 0.5566], ["N", 0.3333, 0.1667, 0.5566], ["N", 0.5, 0.5, 0.5566], ["N", 0.6667, 0.8333, 0.5566], ["N", 0.5, 0.0, 0.5566], ["N", 0.6667, 0.3333, 0.5566], ["N", 0.8333, 0.6667, 0.5566], ["N", 0.8333, 0.1667, 0.5566], ["Ga", 0.0, 0.5, 0.5127], ["Ga", 0.1667, 0.8333, 0.5127], ["Ga", 0.0, 0.0, 0.5127], ["Ga", 0.1667, 0.3333, 0.5127], ["Ga", 0.3333, 0.6667, 0.5127], ["Ga", 0.3333, 0.1667, 0.5127], ["Ga", 0.5, 0.5, 0.5127], ["Ga", 0.6667, 0.8333, 0.5127], ["Ga", 0.5, 0.0, 0.5127], ["Ga", 0.6667, 0.3333, 0.5127], ["Ga", 0.8333, 0.6667, 0.5127], ["Ga", 0.8333, 0.1667, 0.5127], ["N", 0.1667, 0.6667, 0.4983], ["N", 0.3333, 1.0, 0.4983], ["N", 0.1667, 0.1667, 0.4983], ["N", 0.3333, 0.5, 0.4983], ["N", 0.5, 0.8333, 0.4983], ["N", 0.5, 0.3333, 0.4983], ["N", 0.6667, 0.6667, 0.4983], ["N", 0.8333, 1.0, 0.4983], ["N", 0.6667, 0.1667, 0.4983], ["N", 0.8333, 0.5, 0.4983], ["N", 0.0, 0.8333, 0.4983], ["N", 1.0, 0.3333, 0.4983], ["Ga", 0.1667, 0.6667, 0.4545], ["Ga", 0.3333, 1.0, 0.4545], ["Ga", 0.1667, 0.1667, 0.4545], ["Ga", 0.3333, 0.5, 0.4545], ["Ga", 0.5, 0.8333, 0.4545], ["Ga", 0.5, 0.3333, 0.4545], ["Ga", 0.6667, 0.6667, 0.4545], ["Ga", 0.8333, 1.0, 0.4545], ["Ga", 0.6667, 0.1667, 0.4545], ["Ga", 0.8333, 0.5, 0.4545], ["Ga", 0.0, 0.8333, 0.4545], ["Ga", 1.0, 0.3333, 0.4545], ["N", 0.0, 0.5, 0.4401], ["N", 0.1667, 0.8333, 0.4401], ["N", 0.0, 0.0, 0.4401], ["N", 0.1667, 0.3333, 0.4401], ["N", 0.3333, 0.6667, 0.4401], ["N", 0.3333, 0.1667, 0.4401], ["N", 0.5, 0.5, 0.4401], ["N", 0.6667, 0.8333, 0.4401], ["N", 0.5, 0.0, 0.4401], ["N", 0.6667, 0.3333, 0.4401], ["N", 0.8333, 0.6667, 0.4401], ["N", 0.8333, 0.1667, 0.4401], ["Ga", 0.0, 0.5, 0.3962], ["Ga", 0.1667, 0.8333, 0.3962], ["Ga", 0.0, 0.0, 0.3962], ["Ga", 0.1667, 0.3333, 0.3962], ["Ga", 0.3333, 0.6667, 0.3962], ["Ga", 0.3333, 0.1667, 0.3962], ["Ga", 0.5, 0.5, 0.3962], ["Ga", 0.6667, 0.8333, 0.3962], ["Ga", 0.5, 0.0, 0.3962], ["Ga", 0.6667, 0.3333, 0.3962], ["Ga", 0.8333, 0.6667, 0.3962], ["Ga", 0.8333, 0.1667, 0.3962], ["N", 0.1667, 0.6667, 0.3819], ["N", 0.3333, 1.0, 0.3819], ["N", 0.1667, 0.1667, 0.3819], ["N", 0.3333, 0.5, 0.3819], ["N", 0.5, 0.8333, 0.3819], ["N", 0.5, 0.3333, 0.3819], ["N", 0.6667, 0.6667, 0.3819], ["N", 0.8333, 1.0, 0.3819], ["N", 0.6667, 0.1667, 0.3819], ["N", 0.8333, 0.5, 0.3819], ["N", 0.0, 0.8333, 0.3819], ["N", 1.0, 0.3333, 0.3819], ["H", 0.3333, 1.0, 0.359], ["H", 0.1667, 0.1667, 0.359], ["H", 0.3333, 0.5, 0.359], ["H", 0.5, 0.8333, 0.359], ["H", 0.6667, 0.6667, 0.359], ["H", 0.6667, 0.1667, 0.359], ["H", 0.8333, 0.5, 0.359], ["H", 0.0, 0.8333, 0.359], ["H", 1.0, 0.3333, 0.359], ["Ga", 0.0054, 0.51, 0.9964], ["Ga", 0.1712, 0.842, 0.9987], ["Ga", 1.0, 0.9988, 0.0029], ["Ga", 0.166, 0.3207, 0.0001], ["Ga", 0.3324, 0.6684, 0.996], ["Ga", 0.339, 0.1699, 0.0007], ["Ga", 0.5003, 0.5021, 0.9988], ["Ga", 0.6674, 0.8359, 0.0005], ["Ga", 0.5003, 0.9985, 0.9996], ["Ga", 0.6673, 0.3371, 0.9978], ["Ga", 0.8343, 0.6692, 0.0073], ["Ga", 0.8366, 0.1756, 0.0016], ["N", 0.1697, 0.6733, 0.0126], ["N", 0.3374, 0.0023, 0.0146], ["N", 0.1691, 0.1611, 0.0165], ["N", 0.33, 0.4995, 0.0124], ["N", 0.498, 0.8302, 0.0139], ["N", 0.5045, 0.3381, 0.0144], ["N", 0.6677, 0.6699, 0.0149], ["N", 0.834, 0.0048, 0.015], ["N", 0.666, 0.1701, 0.0141], ["N", 0.8364, 0.5017, 0.0132], ["N", 0.0028, 0.8327, 0.0158], ["N", 0.0064, 0.3428, 0.0133], ["Ga", 0.1676, 0.6676, 0.0568], ["Ga", 0.334, 0.0004, 0.058], ["Ga", 0.1677, 0.1667, 0.0592], ["Ga", 0.3325, 0.5006, 0.0569], ["Ga", 0.4985, 0.8324, 0.0576], ["Ga", 0.5008, 0.3339, 0.0578], ["Ga", 0.6649, 0.6668, 0.0589], ["Ga", 0.833, 0.0008, 0.0585], ["Ga", 0.6657, 0.1668, 0.0578], ["Ga", 0.8339, 0.4978, 0.0582], ["Ga", 0.0024, 0.8345, 0.0594], ["Ga", 0.0017, 0.3356, 0.0575], ["N", 0.0, 0.5, 0.0726], ["N", 0.1667, 0.8333, 0.0726], ["N", 0.0, 0.0, 0.0726], ["N", 0.1667, 0.3333, 0.0726], ["N", 0.3333, 0.6667, 0.0726], ["N", 0.3333, 0.1667, 0.0726], ["N", 0.5, 0.5, 0.0726], ["N", 0.6667, 0.8333, 0.0726], ["N", 0.5, 0.0, 0.0726], ["N", 0.6667, 0.3333, 0.0726], ["N", 0.8333, 0.6667, 0.0726], ["N", 0.8333, 0.1667, 0.0726], ["Ga", 0.0, 0.5, 0.1165], ["Ga", 0.1667, 0.8333, 0.1165], ["Ga", 0.0, 0.0, 0.1165], ["Ga", 0.1667, 0.3333, 0.1165], ["Ga", 0.3333, 0.6667, 0.1165], ["Ga", 0.3333, 0.1667, 0.1165], ["Ga", 0.5, 0.5, 0.1165], ["Ga", 0.6667, 0.8333, 0.1165], ["Ga", 0.5, 0.0, 0.1165], ["Ga", 0.6667, 0.3333, 0.1165], ["Ga", 0.8333, 0.6667, 0.1165], ["Ga", 0.8333, 0.1667, 0.1165], ["N", 0.1667, 0.6667, 0.1308], ["N", 0.3333, 1.0, 0.1308], ["N", 0.1667, 0.1667, 0.1308], ["N", 0.3333, 0.5, 0.1308], ["N", 0.5, 0.8333, 0.1308], ["N", 0.5, 0.3333, 0.1308], ["N", 0.6667, 0.6667, 0.1308], ["N", 0.8333, 1.0, 0.1308], ["N", 0.6667, 0.1667, 0.1308], ["N", 0.8333, 0.5, 0.1308], ["N", 0.0, 0.8333, 0.1308], ["N", 1.0, 0.3333, 0.1308], ["Ga", 0.1667, 0.6667, 0.1747], ["Ga", 0.3333, 1.0, 0.1747], ["Ga", 0.1667, 0.1667, 0.1747], ["Ga", 0.3333, 0.5, 0.1747], ["Ga", 0.5, 0.8333, 0.1747], ["Ga", 0.5, 0.3333, 0.1747], ["Ga", 0.6667, 0.6667, 0.1747], ["Ga", 0.8333, 1.0, 0.1747], ["Ga", 0.6667, 0.1667, 0.1747], ["Ga", 0.8333, 0.5, 0.1747], ["Ga", 0.0, 0.8333, 0.1747], ["Ga", 1.0, 0.3333, 0.1747], ["N", 0.0, 0.5, 0.1891], ["N", 0.1667, 0.8333, 0.1891], ["N", 0.0, 0.0, 0.1891], ["N", 0.1667, 0.3333, 0.1891], ["N", 0.3333, 0.6667, 0.1891], ["N", 0.3333, 0.1667, 0.1891], ["N", 0.5, 0.5, 0.1891], ["N", 0.6667, 0.8333, 0.1891], ["N", 0.5, 0.0, 0.1891], ["N", 0.6667, 0.3333, 0.1891], ["N", 0.8333, 0.6667, 0.1891], ["N", 0.8333, 0.1667, 0.1891], ["Ga", 0.0, 0.5, 0.233], ["Ga", 0.1667, 0.8333, 0.233], ["Ga", 0.0, 0.0, 0.233], ["Ga", 0.1667, 0.3333, 0.233], ["Ga", 0.3333, 0.6667, 0.233], ["Ga", 0.3333, 0.1667, 0.233], ["Ga", 0.5, 0.5, 0.233], ["Ga", 0.6667, 0.8333, 0.233], ["Ga", 0.5, 0.0, 0.233], ["Ga", 0.6667, 0.3333, 0.233], ["Ga", 0.8333, 0.6667, 0.233], ["Ga", 0.8333, 0.1667, 0.233], ["N", 0.1667, 0.6667, 0.2473], ["N", 0.3333, 1.0, 0.2473], ["N", 0.1667, 0.1667, 0.2473], ["N", 0.3333, 0.5, 0.2473], ["N", 0.5, 0.8333, 0.2473], ["N", 0.5, 0.3333, 0.2473], ["N", 0.6667, 0.6667, 0.2473], ["N", 0.8333, 1.0, 0.2473], ["N", 0.6667, 0.1667, 0.2473], ["N", 0.8333, 0.5, 0.2473], ["N", 0.0, 0.8333, 0.2473], ["N", 1.0, 0.3333, 0.2473], ["H", 0.3333, 1.0, 0.2702], ["H", 0.1667, 0.1667, 0.2702], ["H", 0.3333, 0.5, 0.2702], ["H", 0.5, 0.8333, 0.2702], ["H", 0.6667, 0.6667, 0.2702], ["H", 0.6667, 0.1667, 0.2702], ["H", 0.8333, 0.5, 0.2702], ["H", 0.0, 0.8333, 0.2702], ["H", 1.0, 0.3333, 0.2702], ["O", 0.701, 0.0988, 0.7797], ["O", 0.72, 0.8487, 0.7877], ["La", 0.9049, 0.2901, 0.7996], ["Sc", 0.1615, 0.6606, 0.6928], ["O", 0.2988, 0.4068, 0.7773], ["La", 0.2105, 0.2205, 0.8597], ["O", 0.1396, 0.2557, 0.9609], ["Sc", 0.4715, 0.4104, 0.7608], ["O", 0.0195, 0.5413, 0.7793], ["O", 0.5544, 0.7117, 0.9019], ["O", 0.6628, 0.5226, 0.7348], ["Sc", 0.6554, 0.6511, 0.697], ["O", 0.3561, 0.343, 0.7222], ["O", 0.9741, 0.985, 0.6683], ["O", 0.0214, 0.6547, 0.7243], ["O", 0.4204, 0.9711, 0.8444], ["O", 0.171, 0.8362, 0.6714], ["O", 0.4984, 0.4889, 0.6707], ["O", 0.587, 0.2147, 0.9028], ["Sc", 0.4158, 0.0704, 0.8833], ["O", 0.9875, 0.703, 0.9065], ["O", 0.5145, 0.5124, 0.959], ["O", 0.4201, 0.2074, 0.8485], ["O", 0.0135, 0.4993, 0.6704], ["O", 0.3244, 0.6815, 0.9537], ["La", 0.9928, 0.8424, 0.7048], ["O", 0.6739, 0.5153, 0.8866], ["La", 0.2031, 0.7992, 0.7641], ["Sc", 0.3378, 0.0665, 0.8146], ["Sc", 0.4935, 0.8224, 0.6995], ["O", 0.8514, 0.7247, 0.837], ["O", 0.4345, 0.2398, 0.7838], ["O", 0.3283, 0.8652, 0.9003], ["La", 0.4746, 0.3588, 0.9249], ["O", 0.6457, 0.314, 0.6703], ["O", 0.4998, 0.1671, 0.7208], ["O", 0.413, 0.456, 0.8471], ["Sc", 0.8178, 0.9897, 0.6892], ["Sc", 0.3314, 0.9972, 0.699], ["O", 0.947, 0.0789, 0.7872], ["O", 0.4953, 0.6565, 0.7184], ["Sc", 0.585, 0.1876, 0.7642], ["Sc", 0.3343, 0.4923, 0.6962], ["O", 0.1588, 0.7757, 0.8235], ["La", 0.9946, 0.3216, 0.7057], ["La", 0.13, 0.4135, 0.9328], ["O", 0.1965, 0.5276, 0.7214], ["O", 0.0212, 0.5406, 0.9545], ["Sc", 0.3924, 0.5786, 0.8792], ["Sc", 0.9004, 0.9228, 0.8168], ["Sc", 0.7937, 0.003, 0.7549], ["Sc", 0.85, 0.0206, 0.9437], ["Sc", 0.4813, 0.3118, 0.6926], ["Sc", 0.6587, 0.1546, 0.9381], ["Sc", 0.8548, 0.1064, 0.8802], ["Sc", 0.6605, 0.1701, 0.6956], ["La", 0.5348, 0.8923, 0.8073], ["O", 0.6741, 0.8487, 0.9595], ["Sc", 0.3739, 0.5485, 0.8121], ["O", 0.7238, 0.3715, 0.7867], ["La", 0.6097, 0.4274, 0.8332], ["O", 0.7841, 0.3122, 0.7294], ["O", 0.496, 0.9945, 0.6722], ["O", 0.6808, 0.3411, 0.9564], ["O", 0.9566, 0.0869, 0.7238], ["O", 0.3362, 0.1507, 0.6707], ["O", 0.9772, 0.9635, 0.9627], ["O", 0.8161, 0.6718, 0.6718], ["O", 0.1705, 0.8761, 0.958], ["O", 0.2648, 0.1086, 0.8997], ["O", 0.6672, 0.9984, 0.7183], ["La", 0.1504, 0.1653, 0.7601], ["O", 0.5115, 0.9912, 0.9585], ["O", 0.9874, 0.2297, 0.8483], ["O", 0.165, 0.4666, 0.8212], ["O", 0.5675, 0.5546, 0.794], ["O", 0.338, 0.6667, 0.6706], ["O", 0.7809, 0.817, 0.7266], ["O", 0.3538, 0.6937, 0.7825], ["O", 0.3291, 0.8283, 0.7188], ["O", 0.6509, 0.8176, 0.6703], ["O", 0.9004, 0.7034, 0.7763], ["Sc", 0.0482, 0.432, 0.8591], ["O", 0.3404, 0.1737, 0.9599], ["Sc", 0.9615, 0.64, 0.8163], ["Sc", 0.1862, 0.5048, 0.7665], ["O", 0.9669, 0.0515, 0.9057], ["O", 0.8998, 0.4686, 0.8438], ["O", 0.1929, 0.9803, 0.734], ["O", 0.0346, 0.3118, 0.7582], ["Sc", 0.1612, 0.0529, 0.9395], ["La", 0.8363, 0.4686, 0.9108], ["La", 0.7969, 0.7602, 0.8852], ["O", 0.174, 0.346, 0.6713], ["O", 0.8389, 0.1829, 0.9603], ["O", 0.801, 0.942, 0.8517], ["O", 0.1454, 0.0477, 0.8171], ["O", 0.4156, 0.7095, 0.844], ["Sc", 0.5184, 0.8264, 0.9323], ["O", 0.8174, 0.1574, 0.6698], ["Sc", 0.7231, 0.6931, 0.7656], ["O", 0.933, 0.3237, 0.8988], ["Sc", 0.1647, 0.7398, 0.929], ["Sc", 0.2785, 0.7708, 0.8578], ["Sc", 0.8517, 0.504, 0.7497], ["O", 0.1995, 0.5867, 0.8861], ["O", 0.696, 0.0166, 0.9126], ["O", 0.4187, 0.9951, 0.7823], ["O", 0.2856, 0.3893, 0.9007]]}, "definitions": "The barrier for holes is the channel's valence edge less the insulator's, and that for electrons is the insulator's conduction edge less the channel's. By our own rule, the glass's valence edge passes over one filled level for every 20 anions, which in oxides usually puts it 0.2 to 0.7 eV under the highest, and with nitrogen can put it further. Its conduction edge passes over up to as many empty levels that are spread over fewer than ten atoms.", "run_times": ["r²SCAN and HSE06 on the channel's crystal (4 atoms): 11 s on 16 vCPUs (Intel Xeon).", "melt, quench and vibrations of the glass with PET-MAD, 6 runs (100 atoms): 1,862 to 2,457 s each on 4 vCPUs (AMD EPYC).", "r²SCAN relaxation of the glass in the DFT code, 6 runs (100 atoms): 125 to 607 s each on 16 vCPUs (AMD EPYC, Intel Xeon).", "levels of the glass in the DFT code, once with HSE06 and twice with dielectric-dependent PBE0, 6 runs (100 atoms): 281 to 528 s each on 16 vCPUs (AMD EPYC).", "melt and quench of the insulator on the channel with PET-MAD, 10 runs (277 atoms): 1,142 to 1,616 s each on 16 vCPUs (AMD EPYC).", "r²SCAN relaxation of the stack in the DFT code, 10 runs (367 atoms): 373 to 1,009 s each on 16 vCPUs (AMD EPYC, Intel Xeon)."]}